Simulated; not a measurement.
{"formula": "TaCrCo", "space_group": "Imma", "property": "Bader charges", "method": {"name": "r²SCAN, with Bader's analysis of the density", "program": "our DFT code", "known_error": "In our tests on over 100 crystals, our DFT code's and VASP's mean charges of an element differed by 0.01 e in the median, and by about 0.3 e at most, in perchlorates, where our DFT code's match a calculation with all the electrons."}, "notes": ["A Bader charge is not an oxidation state: in a salt it's usually smaller, and in an alloy it also counts how the atoms share the space.", "Our own script averages the atoms' charges, and gives any maximum of the density on a bond between two like atoms of a non-metal or metalloid to those atoms.", "Electrons between the atoms, as in an electride, count as an atom's unless the density has a maximum there.", "The values leave out spin–orbit coupling.", "The remaining notes are on the crystal's structure and ground state.", "r²SCAN puts the magnetic metals Cr, Fe and Co too low in energy beside many of their compounds, so one that has been made can seem unstable, most of all where that element is among its competing phases.", "r²SCAN can give a metal moments that are too large, or that the real one lacks, and can choose the wrong order."], "values": {"mean_charges_e": {"Ta": 0.82, "Cr": 0.03, "Co": -0.85}, "mean_basin_volumes_Å3": {"Ta": 14.9, "Cr": 11.6, "Co": 13.2}}, "structure": {"cell": {"a": 4.67, "b": 4.939, "c": 6.898}, "sites": [["Ta", "4e", 0, 0.25, 0.6205], ["Cr", "4c", 0.25, 0.25, 0.25], ["Co", "4a", 0, 0, 0]], "relaxed_in": "r²SCAN", "starting_structure": "a calculated one from the Alexandria database"}, "ground_state": {"method": "r²SCAN", "program": "our DFT code", "energy_above_hull_meV_per_atom": 116, "magnetic_order": "antiferromagnetic"}, "run_times": {"this_property": ["Our DFT code, r²SCAN single point with Bader charges (6 atoms, 1,100 k-points, spin-polarised): 80 s on 16 vCPUs (AMD EPYC)."]}}